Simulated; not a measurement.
{"formula": "CaH2", "space_group": "Pnma", "property": "relaxed structure and ground state", "method": {"name": "LAK", "program": "VASP 6.6.1", "in_general": "The crystal is relaxed with density functional theory in VASP, a plane-wave PAW code, using LAK, a meta-GGA functional, with spin. DFT starts from a learned potential's guess (PET-MAD or PET-OMat) where that lies near the starting structure, and from the starting structure too where the guess goes far. A few collinear magnetic orders are tried wherever a moment survives, and the relaxation keeps the starting symmetry unless such an order lowers it. All this is at 0 K, for perfectly ordered crystals, without zero-point energy, spin–orbit coupling, a Hubbard U or long-range dispersion forces. VASP gives the energies, forces and stresses, and our own optimiser moves the atoms and the cell, with the stress corrected for the finite cutoff."}, "values": {"volume_Å3_per_atom": 11.95, "density_g_per_cm3": 1.95, "formation_energy_eV_per_atom": -0.677, "band_gap_eV": 3.75, "least_direct_gap_eV": 4.44, "magnetic_order": "none"}, "structure": {"cell": {"a": 5.919, "b": 3.564, "c": 6.801}, "sites": [["Ca", "4c", 0.2395, 0.25, 0.1112], ["H", "4c", 0.3563, 0.25, 0.4273], ["H", "4c", 0.4733, 0.25, 0.8262]], "relaxed_in": "LAK", "starting_structure": "a measured one from the Crystallography Open Database", "before_relaxation": {"space_group": "Pnma", "cell": {"a": 5.97, "b": 3.602, "c": 6.834}, "sites": [["Ca", "4c", 0.2396, 0.25, 0.1099], ["H", "4c", 0.362, 0.25, 0.428], ["H", "4c", 0.471, 0.25, 0.828]]}}, "measured": ["Measured at 150 K: a = 5.970 Å, b = 3.602 Å and c = 6.834 Å (Lang et al., Journal of the American Chemical Society, 2010; COD 4103660). The relaxed volume is 2.4% smaller. In the measured cell, the relaxed fractional coordinates put every atom within 0.04 Å of its measured place."], "notes_on_the_results": {"notes": ["Relaxed CaH₂: space group Pnma, 12 atoms in the primitive cell, 11.95 Å³ per atom, 1.95 g/cm³", "Neighbours: Ca has 9 H at 2.25 to 2.63 Å. H1 has 4 Ca (2 at 2.25, 1 at 2.26 and 1 at 2.28 Å). H2 has 5 Ca (1 at 2.38, 2 at 2.50 and 2 at 2.63 Å). The shortest Ca–Ca distance is 3.51 Å.", "Formation energy: −0.677 eV per atom, from fcc Ca (space group Fm-3m) and H₂ molecules.", "Magnetism: no moments survive from a start with parallel spins.", "Band gap (LAK): 3.75 eV, indirect, from a point near k = (0.33, 0, 0) to a point near k = (0.43, 0.37, 0). The least direct gap is 4.44 eV, at a point near k = (0.2, 0, 0.33). Here k is in the reciprocal axes of the conventional cell."]}, "run_times": {"this_calculation": ["VASP, LAK single point, 2 runs (12 atoms): 60 s (45 k-points, spin-polarised, light settings) and 1.8 min (144 k-points) on 4 vCPUs (AMD EPYC).", "The learned potential PET-OMat, finite-difference Hessian to precondition DFT's relaxation (12 atoms): 12 s on 4 vCPUs (AMD EPYC).", "VASP, LAK relaxation (12 atoms, 45 k-points, 3 steps): 2.9 min on 4 vCPUs (AMD EPYC).", "VASP, LAK single point with band energies (12 atoms, 60 k-points, bands at 193 k-points): 7.8 min on 4 vCPUs (AMD EPYC).", "Together these used 55 vCPU-minutes."]}}